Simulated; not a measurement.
{"molecule": "ZrMeCl", "what": "The cross section and rate for the ionisation of chloro(methyl)zirconium by electrons, with its polarisability, in the gas", "formula": "CH3ClZr", "ligands": {"Me": "methyl"}, "about": "Each species is calculated as one molecule in vacuum, in its lowest form found. Molecules are chosen to fill series, and some have never been made.", "series": ["The ions of MMeCl, in the gas", "The ions of ZrClX, in the gas", "The ions of ZrMeX, in the gas", "The ions of ZrMe₂₋ₙClₙ, in the gas", "The ions of ZrMeClₙ, in the gas"], "method": {"structure": "The lowest form found of the neutral, a triplet, from starts that the learned potential OrbMol-v2 proposed. It was relaxed in ωB97X-D3(BJ), in PySCF.", "cross_section": "The binary-encounter-Bethe (BEB) model of Kim and Rudd (Phys. Rev. A 50, 3954), a formula with no fitted constant, on the binding and kinetic energies of Hartree–Fock orbitals from PySCF 2.15.1. Those are in def2-TZVP. The level with the largest share (98%) of the orbital that ωB97X-D3(BJ)'s ion lacks is moved to ωB97M-V's vertical ionisation energy, as is any that lies above that, and the others keep Hartree–Fock's energies, which are often too deep. The rates depend strongly on those levels, so they're rougher than the peak. It's the total over all the ions that a collision gives, but leaves out excitation followed by autoionisation. Orbitals of like energies are listed together. Atoms beyond Ne have that basis uncontracted, and SBKJC core potentials, after Huo and Kim (Chem. Phys. Lett. 319, 576). Ionisation from those cores is left out.", "on_G₀W₀'s_levels": "The same sum, on ωB97X-D3(BJ)'s orbitals in that basis, with their binding energies from PySCF's G₀W₀ (density-fitted, by analytic continuation), and with no level moved. Each estimates a band of the photoelectron spectrum, without spin–orbit coupling, though beyond about 20 eV a real band often breaks up into satellites. Levels that DFT puts deeper than 40 eV only keep DFT's energies, and are marked so. A level's make-up is Löwdin's, in the free atoms' orbitals. Each spin has levels of its own, which only roughly stand for the ion's multiplets.", "dipole_and_polarisability": "ωB97M-V without its VV10 term, in PySCF, with all electrons in x2c-TZVPPall and diffuse functions. The polarisability is the electronic part alone, from the dipole in small static fields."}, "checks_against_measurements": ["On 1 measured peak cross section of a transition metal's compound, BEB on Hartree–Fock's levels is off by 0.30 Å² (2.0%), but that is too few to judge. BEB on G₀W₀'s levels is off by 9.7%.", "The rates, and the cross sections away from the peak, aren't checked.", "On 23 measured first photoelectron bands of transition metals' compounds (mostly closed shells), G₀W₀ is off by a mean of 0.25 eV (2.6%) and at most 0.7 eV, which passes the limit of 5% that was set beforehand. Their deeper levels aren't checked.", "On 16 measured polarisabilities (of hydrides, halides, three metallocenes and OsO4), ωB97M-V is off by a mean of 0.31 Å³ (3.6%), which passes the limit of 6% that was set beforehand, as do its trends. It had no case like this one, so this counts as unchecked."], "doubts": ["Some of these results are doubtful; see the notes after them."], "vertical_ionisation_energy_eV": {"ωB97M-V": 6.83, "PBE0-D3(BJ)": 6.92, "r²SCAN-D4": 6.93, "B2GP-PLYP-D3(BJ)": 6.88, "CCSD(T)": 6.92}, "Hartree–Fock_orbitals_[binding_eV,kinetic_eV,electrons]": [[7.3, 17.8, 1], [8.8, 36.8, 1, "moved to the ionisation energy"], [10.6, 31.2, 2], [12.3, 22.3, 4], [13.2, 25.2, 2], [14.7, 24.7, 4], [24.6, 33.0, 2], [28.3, 15.9, 2], [39.9, 41.6, 2], [40.8, 39.9, 1], [42.2, 40.4, 3], [67.8, 27.8, 1], [69.3, 27.5, 1], [304.3, 435.9, 2]], "BEB_cross_section_Å²": {"8 eV": 0.303, "10 eV": 0.989, "12 eV": 1.73, "15 eV": 3.42, "20 eV": 6.28, "30 eV": 9.53, "50 eV": 11.7, "70 eV": 11.9, "100 eV": 11.3, "200 eV": 8.61, "500 eV": 4.92, "1000 eV": 2.95}, "its_peak": {"eV": 64, "Å²": 12.0}, "BEB_rate_coefficient_for_Maxwellian_electrons_m³_per_s": {"kT = 2 eV": {"value": 1.1e-15, "with_the_methods'_highest_and_lowest_ionisation_energies": [1.1e-15, 1.1e-15]}, "kT = 3 eV": {"value": 5.7e-15, "with_the_methods'_highest_and_lowest_ionisation_energies": [5.6e-15, 5.7e-15]}, "kT = 5 eV": {"value": 2.6e-14, "with_the_methods'_highest_and_lowest_ionisation_energies": [2.6e-14, 2.6e-14]}, "kT = 10 eV": {"value": 1.1e-13, "with_the_methods'_highest_and_lowest_ionisation_energies": [1e-13, 1.1e-13]}}, "on_G₀W₀'s_levels": {"G₀W₀_levels_[binding_eV,kinetic_eV,electrons,make-up]": [[7.0, 20.0, 1, "53% Zr 5s, 41% Zr 4d"], [7.2, 36.4, 1, "92% Zr 4d"], [9.8, 31.9, 2, "66% C 2p"], [11.6, 22.6, 4, "88% Cl 3p"], [12.3, 25.6, 2, "83% Cl 3p"], [13.9, 25.2, 4, "56% C 2p, 37% H 1s"], [21.6, 33.8, 2, "51% C 2s, 41% H 1s"], [23.9, 15.9, 2, "90% Cl 3s"], [36.3, 40.8, 3, "98% Zr 4p"], [37.3, 40.5, 3, "99% Zr 4p"], [60.5, 27.8, 2, "98% Zr 4s", "DFT's"], [278.6, 435.5, 2, "99% C 1s", "DFT's"]], "BEB_cross_section_Å²": {"8 eV": 0.308, "10 eV": 1.01, "12 eV": 1.94, "15 eV": 4.03, "20 eV": 7.1, "30 eV": 10.6, "50 eV": 12.9, "70 eV": 13.1, "100 eV": 12.3, "200 eV": 9.36, "500 eV": 5.32, "1000 eV": 3.18}, "its_peak": {"eV": 62, "Å²": 13.2}, "BEB_rate_coefficient_for_Maxwellian_electrons_m³_per_s": {"kT = 2 eV": 1.2e-15, "kT = 3 eV": 6.4e-15, "kT = 5 eV": 2.9e-14, "kT = 10 eV": 1.2e-13}, "agreement": "Its first level, at 7.04 eV, is 3% above ωB97M-V's vertical ionisation energy. Its peak is 10% above that on Hartree–Fock's levels, and its rate at kT = 3 eV is 12% above theirs."}, "in_ωB97M-V": {"dipole_moment_D": 2.84, "mean_polarisability_Å³": 15.2}, "atoms_in_ωB97X-D3(BJ)_Å": "Zr 0.000 0.000 0.000; C 1.556 -0.223 -1.545; H 1.066 -0.375 -2.520; H 2.259 0.608 -1.651; H 2.140 -1.132 -1.330; Cl -0.248 1.841 1.452", "notes_on_the_results": {"doubts": ["The singlet of ZrMeCl lies too close to its triplet to be sure of its spin.", "The lowest state of ZrMeCl⁺ at the neutral's structure differs from the neutral's by more than one electron's orbital, so a spectrum's first strong band may be another's."]}, "run_times": ["ωB97X-D3(BJ) relaxations of a neutral species, with its vibrations, and its single points in four functionals and with spin–orbit coupling, and its ions at that structure, its Hartree–Fock orbitals and its dipole in small fields, in PySCF (6 atoms): 881 s on 4 vCPUs (AMD EPYC).", "ωB97X-D3(BJ) single points of a neutral and its cation, with the neutral's Hartree–Fock orbitals and G0W0 levels, in PySCF (6 atoms): 90 s on 4 vCPUs (Intel Xeon)."]}